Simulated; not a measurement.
{"property": "cleavage", "host": "NiAl", "host_structure": "B2", "plane": "(1 1 0)", "series": ["The cleavage of B2 NiAl", "The cleavage of B2 crystals on (1 1 0)"], "definition": "The work of separation is the energy to part the crystal at a cut, per unit area, and so is the sum of the two new faces' energies. The rigid one moves the two sides apart with no atom relaxed, and the traction is its slope with the opening. The cut is the one with the lowest relaxed work that was found in the plane's own cell, and the lowest work also counts any wider cell that was searched. Griffith's toughness is the stress intensity at which a sharp mode-I crack on this plane releases the lowest work, by anisotropic elasticity in plane strain. It is given as a range over the directions of the crack's front. It leaves out lattice trapping and plastic flow, so a ductile metal's real toughness is far higher. The z axis is the plane's normal, so a slab's upper face is (1 1 0).", "method": "r²SCAN in VASP 6.6.1 (a patched build), on 16 atoms that are 16.2 Å thick, in a cell of 2.86 × 4.05 Å, with about 12.5 Å of vacuum once they're apart. The learned potential PET-MAD ranked 2 cuts of the plane's own cell, and searched the lowest for other forms, in 34 relaxations from shakes and bursts of heat. It searched 3 doubled cells and the 2×2 one likewise, for reconstructions and stepped cuts, in 538 more. r²SCAN then relaxed the starts that are listed, and every value and structure here is DFT's. No atom was added or removed, and a reconstruction of a longer period would be missed. Proposed forms in which a layer peels off were left out, since in a metastable crystal they begin another phase. So were clean faces on which the search's heat or hard shakes had put an atom on another element's site, or sunk one metal below another, which takes diffusion. The slab's middle, with 4 of its atoms, was held as in the crystal. The rest was relaxed on 64 k-points, and the energy is on 180 k-points, with Methfessel–Paxton smearing of 0.2 eV and, where its faces differ, a dipole correction. A relaxation had that only if the slab has a gap and its two vacuum levels differ by over 1 eV. The closed cell has the same points in the plane, and its cut was opened by lengthening its third vector, with fewer points along that as it opens, which can move the curve's tail by up to 3% of the work. All values are from plane waves to 600 eV and the PAW datasets Ni_sv_GW and Al. Stresses were corrected for the basis's Pulay stress. Moments, parallel on each face, were tried on any d elements among the atoms that lose bonds. A magnetic state is given if it's over 4 meV lower, so where moments are just setting in, a traction can be too high by a few per cent of the peak. PBEsol, RPBE and r²SCAN+rVV10 repeated the key energies, and the traction at r²SCAN's peak, as single points on its structures, strained to their own lattices, but for r²SCAN+rVV10, which is on r²SCAN's. The other functionals had the starting moments of r²SCAN's magnetic states, and tried no others. Bader's charges are from critic2. Neighbours are listed out to 3.02 Å, or to 1.22 times the nearest one's distance if that is more, and gaps are those on the k-mesh. There is no spin–orbit coupling, zero-point motion or temperature.", "known_errors": "The main method missed its check against published measurements, most of them taken from abstracts or at second hand: Griffith's toughness was off by 64% (1.3 MPa√m) at the median of 12 measured planes of metallic crystals, and too low in 9, as plastic flow adds to the real one, and the order was right in 60% of the pairs whose measurements differ by over 30%. The plane of lowest toughness was one that is seen to cleave most readily in 36 of 47 crystals. In a sample of planes, a finer k-mesh or a thicker slab moved the work by under 1%, but by 3% where a face reconstructs deeply. Single points in a second code, our DFT code, on the same structures gave most works within 2%, and all within about 4%. With dispersion a slab still attracts its images: twice the vacuum raised such functionals' works by up to 0.013 J/m², which is 3% of a layered crystal's. A harder search of the wider cells was then added wherever a wider form competes, except in metallic elements, but such a plane may have a still lower one. The traction is that of the cut of the lowest rigid work, and on the learned potential another cut's peak is over 10% lower in 4% of planes.", "rigid_work_of_separation_J_per_m2": {"r2SCAN": 3.74, "PBEsol": 3.8, "RPBE": 2.99, "r2SCAN+rVV10": 4.23}, "relaxed_work_of_separation_J_per_m2": {"r2SCAN": 3.57, "PBEsol": 3.63, "RPBE": 2.88, "r2SCAN+rVV10": 4.05}, "agreement_on_the_lowest_work": "The methods span 1.17 J/m², or 33% of their mean size.", "peak_traction_GPa": {"r2SCAN": 27.9, "PBEsol": 26.8, "RPBE": 22.7, "r2SCAN+rVV10": 29.2}, "agreement_on_the_traction": "The methods span 6.5 GPa, or 24% of their mean size.", "opening_at_the_peak_r2SCAN_ang": 0.52, "Griffith_toughness_r2SCAN_MPa_sqrt_m": [0.86, 0.99], "stiffness_along_the_normal_r2SCAN_GPa": 324, "cut": {"bonds_broken_in_the_cell": "4 Ni–Al of 2.48 Å, 2 Ni–Ni of 2.86 Å, 2 Al–Al of 2.86 Å", "outermost_atoms": "1 Ni + 1 Al on both faces", "gap_between_its_atomic_planes_ang": 2.02, "bonds_broken_per_nm2": 69.1, "rigid_work_per_broken_bond_r2SCAN_eV": 0.34}, "perfect_crystal_r2SCAN": {"space_group": "Pm-3m (221)", "conventional_cell_to_which_the_indices_refer": {"a_ang": 2.86}, "atoms": [{"element": "Ni", "neighbours_ang": "8 Al at 2.477, 6 Ni at 2.860", "bader_charge_e": -1.86}, {"element": "Al", "neighbours_ang": "8 Ni at 2.477, 6 Al at 2.860", "bader_charge_e": 1.86}]}, "rigid_opening_r2SCAN": {"columns": ["opening_ang", "energy_J_per_m2", "traction_GPa"], "rows": ["0 | 0.0 | -0.14", "0.15 | 0.128 | 15.5", "0.3 | 0.43 | 23.9", "0.45 | 0.821 | 27.7", "0.52 | 1.015 | 27.9", "0.6 | 1.237 | 27.7", "0.8 | 1.771 | 25.3", "1.05 | 2.336 | 20.3", "1.4 | 2.925 | 14.0", "1.9 | 3.372 | 5.65", "2.6 | 3.603 | 1.93", "3.6 | 3.71 | 0.77", "apart | 3.74 | –"]}, "starts_on_the_coarser_mesh_r2SCAN": [{"start": "the rigid cut", "work_J_per_m2": 3.57, "ended": "as the one given"}, {"start": "a shake of the best", "work_J_per_m2": 3.57}], "relaxed_slab_r2SCAN": {"work_function_eV": 4.85, "outermost_atoms_of_either_face": [{"element": "Al", "depth_ang": 0.0, "moved_outwards_ang": 0.08, "moved_sideways_ang": 0.0, "neighbours_ang": "4 Ni at 2.483, 2 Ni at 2.555, 2 Al at 2.860, 2 Al at 2.909", "bader_charge_e": 1.45}, {"element": "Ni", "depth_ang": 0.18, "moved_outwards_ang": -0.1, "moved_sideways_ang": 0.0, "neighbours_ang": "2 Al at 2.390, 4 Al at 2.483, 2 Ni at 2.803, 2 Ni at 2.860", "bader_charge_e": -1.71}, {"element": "Al", "depth_ang": 2.09, "moved_outwards_ang": 0.01, "moved_sideways_ang": 0.0, "neighbours_ang": "2 Ni at 2.390, 6 Ni at 2.477, 2 Al at 2.860, 2 Al at 2.871, 2 Al at 2.909", "bader_charge_e": 1.9}, {"element": "Ni", "depth_ang": 2.12, "moved_outwards_ang": -0.01, "moved_sideways_ang": 0.0, "neighbours_ang": "2 Al at 2.467, 4 Al at 2.477, 2 Al at 2.555, 2 Ni at 2.803, 2 Ni at 2.841, 2 Ni at 2.860", "bader_charge_e": -1.67}], "structure": {"cell_ang": [[2.86, 0.0, 0.0], [0.0, 4.045, 0.0], [0.0, 0.0, 26.7]], "atoms_ang": ["Ni 0.000 2.023 6.346", "Al -1.430 0.000 6.170", "Ni 0.000 4.045 8.287", "Al -1.430 2.023 8.261", "Ni 0.000 6.068 10.283", "Al -1.430 4.045 10.298", "Ni 0.000 8.091 12.318", "Al -1.430 6.068 12.318", "Ni 0.000 10.113 14.341", "Al -1.430 8.091 14.341", "Ni 0.000 12.136 16.375", "Al -1.430 10.113 16.361", "Ni 0.000 14.158 18.371", "Al -1.430 12.136 18.398", "Ni 0.000 16.181 20.312", "Al -1.430 14.158 20.488"]}}, "run_times": ["r²SCAN relaxation of the crystal, in VASP (2 atoms): 230 s on 16 vCPUs (AMD EPYC).", "a search of cuts and their faces on the learned potential PET-MAD (16 atoms): 103 s on 16 vCPUs (AMD EPYC).", "r²SCAN relaxation of a slab, in VASP (16 atoms): 688 s on 16 vCPUs (AMD EPYC).", "r²SCAN trial of moments, in VASP (16 atoms): 779 s on 16 vCPUs (AMD EPYC).", "r²SCAN relaxation of a slab, from a shake, in VASP (16 atoms): 3,166 s on 16 vCPUs (AMD EPYC).", "r²SCAN single point of the closed cell, in VASP (16 atoms): 680 s on 16 vCPUs (AMD EPYC).", "r²SCAN single point of a slab, in VASP, 2 runs (16 atoms): 973 to 2,173 s each on 16 vCPUs (AMD EPYC).", "r²SCAN single point of a partly opened cut, in VASP, 11 runs (16 atoms): 662 to 1,319 s each on 16 vCPUs (AMD EPYC).", "PBEsol relaxation of the crystal, in VASP (2 atoms): 21 s on 16 vCPUs (AMD EPYC).", "PBEsol single point of the closed cell, in VASP (16 atoms): 285 s on 16 vCPUs (AMD EPYC).", "PBEsol single point of a slab, in VASP, 2 runs (16 atoms): 411 to 475 s each on 16 vCPUs (AMD EPYC).", "PBEsol single point of a partly opened cut, in VASP (16 atoms): 466 s on 16 vCPUs (AMD EPYC).", "RPBE relaxation of the crystal, in VASP (2 atoms): 35 s on 16 vCPUs (AMD EPYC).", "RPBE single point of the closed cell, in VASP (16 atoms): 411 s on 16 vCPUs (Intel Xeon).", "RPBE single point of a slab, in VASP, 2 runs (16 atoms): 318 to 413 s each on 16 vCPUs (AMD EPYC, Intel Xeon).", "RPBE single point of a partly opened cut, in VASP (16 atoms): 467 s on 16 vCPUs (AMD EPYC).", "r²SCAN+rVV10 single point of the closed cell, in VASP (16 atoms): 745 s on 16 vCPUs (AMD EPYC).", "r²SCAN+rVV10 single point of a slab, in VASP, 2 runs (16 atoms): 676 to 694 s each on 16 vCPUs (AMD EPYC).", "r²SCAN+rVV10 single point of a partly opened cut, in VASP (16 atoms): 1,265 s on 16 vCPUs (AMD EPYC).", "a search of faces in a wider cell on the learned potential PET-MAD, 4 runs (32 to 64 atoms): 236 to 744 s each on 16 vCPUs (AMD EPYC, Intel Xeon).", "r²SCAN phonons and stiffness of the unstrained crystal, in VASP (32 atoms): 2,996 s on 32 vCPUs (AMD EPYC)."]}